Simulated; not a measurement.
{"reaction": "AuMe3(C2Me2) → AuMe3 + butyne", "what": "Loss of C2Me2 from (2-butyne)trimethylgold as a neutral molecule, in the gas", "ligands": {"Me": "methyl", "C2Me2": "2-butyne"}, "about": "Each species is calculated as one uncharged molecule in vacuum, in its lowest form found, whatever its form in a real solid, liquid or vapour. Molecules are chosen to fill series, and some have never been made.", "series": ["Loss of L from AuMe3L as a neutral molecule, in the gas"], "method": {"program": "The DFT code, in Gaussian basis sets, with all electrons and scalar relativity (X2C).", "structures": "Shapes, conformers and spins were searched with the learned potential OrbMol-v2. The lowest few of each spin were then relaxed in PBE0-D3(BJ), which also gave the harmonic vibrations. That used x2c-TZVPPall on C and H, and the energies' basis on other atoms.", "energies": "Single points on those structures, each with a search for lower electronic states, in x2c-TZVPPall (quadruple zeta from K on) with added diffuse functions, and with no counterpoise correction. Open shells are unrestricted, and so is a singlet where that lowers it. Each species has the spin that is lowest in ωB97M-V, which is the main method. ωB97M(2) is a double hybrid. Its second-order term can fail badly for a partly filled d shell, above all in the first row.", "CCSD(T)": "On restricted Hartree–Fock orbitals, in x2c-TZVPPall, plus MP2's change on going to x2c-QZVPPall with added diffuse functions. Hf to Hg instead have cc-pwCVTZ-PP and cc-pwCVQZ-PP, with core potentials. The valence is correlated, with any shells just under it, and the rest is frozen. It isn't extrapolated to a complete basis.", "thermal_terms": "An ideal gas at 1 bar, of rigid rotors with PBE0-D3(BJ)'s unscaled harmonic vibrations. The entropy of modes under about 100 cm⁻¹ is damped by Grimme's formula. Only one conformer counts, so entropies and free energies of floppy molecules are rough. All the methods share these terms, and the spin–orbit shift.", "charges_and_bond_orders": "Intrinsic charges and spin populations come from the DFT code's own form of intrinsic atomic orbitals, and bond orders are Wiberg–Mayer indices in similar orbitals.", "spin_orbit_coupling": "Its shift is that of self-consistent two-component PBE0, in a triple-zeta basis with spin–orbit core potentials on heavy atoms. A light degenerate radical has its first-order lowering instead, and a free F, Cl or Br atom has its hydride's shift plus that lowering (an atom's from the DFT code's built-in PBE atom)."}, "check_against_measurements": "On 25 measured binding enthalpies of neutral ligands (mostly CO on transition metals, and amines and ethers on group 13), ωB97M-V is off by a mean of 13 kJ/mol (12%), and misses the marks that were set beforehand. Its changes between like molecules are 52% off, and 23 of the 27 clear ones have the right sign. The other methods' mean errors are PBE0-D3(BJ) 14% (a miss), r²SCAN-D4 17% (a miss), ωB97M(2) 27% (a miss), CCSD(T) 9.9% on 18. CCSD(T)'s leaves out 2 cases with a free Cu atom or opposed spins, withheld by a rule made after this check showed that such values can be far off.", "check_of_the_search": "Of 139 random reactions that were searched again, with 2.5 times the effort and other random starts, 0 of 263 species and 2 of 32 saddles came out over 4 kJ/mol lower. The largest fall in a barrier was 41 kJ/mol (13%). The reaction enthalpies moved by a mean of 0.1 kJ/mol (0.04%). That leaves out 1 whose repeat hadn't ended.", "products_less_reactants": {"enthalpy_at_298_K_kJ_per_mol": {"ωB97M-V": 87.9, "PBE0-D3(BJ)": 86.4, "r²SCAN-D4": 90.0, "ωB97M(2)": 93.6, "CCSD(T)": 84.3}, "agreement": "The 5 values agree on its sign. They span 9 kJ/mol, or 11% of ωB97M-V's.", "its_parts_kJ_per_mol": {"ωB97M-V electronic energy": 95.5, "spin–orbit shift": -0.7, "PBE0-D3(BJ) zero-point energy": -8.5, "heating to 298 K": 1.6}, "PBE0-D3(BJ)_entropy_at_298_K_J_per_mol_K": 170, "ωB97M-V_Gibbs_energy_at_1_bar_kJ_per_mol": {"298 K": 37, "500 K": 3, "700 K": -29}, "D3(BJ)_dispersion's_part_of_PBE0's_value_kJ_per_mol": 20.9}, "the_broken_bond_in_PBE0-D3(BJ)": {"ligand": "C2Me2", "binds": "by 2 of its 2 possible donor atoms", "distances_Å": {"Au–C": [2.374, 2.374]}, "sum_of_those_bonds'_orders": 0.29, "ligand's_intrinsic_charge_e": 0.09, "ligand's_Bader_charge_e": 0.18, "electronic_energy_to_part_the_unrelaxed_fragments_kJ_per_mol": 108, "their_relaxation_afterwards_kJ_per_mol": {"the rest": -6, "the ligand": -7}}, "ceilings_on_the_rate": {"method": "A rough ceiling, as no path was searched: the equilibrium constant, times the rate at which the two products would rejoin if every collision of hard spheres 5 Å across did so, and at most kT/h. A barrier to rejoining, a change of spin or the need to line up makes the real rate lower, perhaps by powers of ten. It's the forward rate alone, in the high-pressure limit, so a small molecule at a reactor's pressure can be far slower, and a surface far faster. The rates aren't checked against measurements, and an error of 10 kJ/mol changes one 8-fold at 300 °C. The methods share their entropies, whose error can be tenfold too, and isn't in the spread.", "200 °C": {"log10_of_the_rate_per_s": {"ωB97M-V": 8.9, "PBE0-D3(BJ)": 9.1, "r²SCAN-D4": 8.7, "ωB97M(2)": 8.3, "CCSD(T)": 9.3}, "spread_across_methods_in_powers_of_ten": 1.0, "in_ωB97M-V": {"set_by": "the products' parting", "ΔH_kJ_per_mol": 86, "log10_of_the_prefactor_of_exp(−ΔH/RT)_per_s": 18.4}}, "300 °C": {"log10_of_the_rate_per_s": {"ωB97M-V": 10.5, "PBE0-D3(BJ)": 10.6, "r²SCAN-D4": 10.3, "ωB97M(2)": 10.0, "CCSD(T)": 10.8}, "spread_across_methods_in_powers_of_ten": 0.8, "in_ωB97M-V": {"set_by": "the products' parting", "ΔH_kJ_per_mol": 84, "log10_of_the_prefactor_of_exp(−ΔH/RT)_per_s": 18.2}}, "400 °C": {"log10_of_the_rate_per_s": {"ωB97M-V": 11.6, "PBE0-D3(BJ)": 11.7, "r²SCAN-D4": 11.4, "ωB97M(2)": 11.2, "CCSD(T)": 11.9}, "spread_across_methods_in_powers_of_ten": 0.7, "in_ωB97M-V": {"set_by": "the products' parting", "ΔH_kJ_per_mol": 83, "log10_of_the_prefactor_of_exp(−ΔH/RT)_per_s": 18.0}}}, "species": [{"species": "AuMe3(C2Me2)", "name": "(2-butyne)trimethylgold", "formula": "C7H15Au", "spin": "singlet", "spins_tried": ["singlet", "triplet"], "starts_relaxed": {"by the learned potential": 46, "by DFT, until clearly higher": 3}, "in_PBE0-D3(BJ)": {"bonds_to_the_centre": [{"ligand": "Me", "count": 2, "distances_Å": {"Au–C": 2.105}, "bond_order": 0.48, "relaxed_force_constant_N_per_m": 209, "ligand's_intrinsic_charge_e": -0.45}, {"ligand": "Me", "count": 1, "distances_Å": {"Au–C": 2.03}, "bond_order": 0.74, "relaxed_force_constant_N_per_m": 261, "ligand's_intrinsic_charge_e": -0.19}, {"ligand": "C2Me2", "count": 1, "binds": "by 2 of its 2 possible donor atoms", "distances_Å": {"Au–C": [2.374, 2.374]}, "sum_of_those_bonds'_orders": 0.29, "ligand's_intrinsic_charge_e": 0.09}], "angles_degrees": {"C–Au–C": [88, 89, 177], "C–Au–C2Me2": [92, 179]}, "centre's_charge_e": {"intrinsic": 1.0, "Bader": 0.44}, "dipole_moment_D": 3.07, "highest_filled_level_eV": -6.05, "orbital_gap_eV": 5.65, "zero_point_energy_kJ_per_mol": 512.0, "entropy_at_298_K_J_per_mol_K": 491, "strongest_harmonic_infrared_bands_[cm⁻¹,km/mol]": [[509, 59], [3022, 103], [3059, 53], [3106, 56], [3117, 61]], "atoms_Å": "Au 0.000 0.000 0.000; C -0.919 1.094 1.546; H -0.173 1.594 2.167; H -1.569 1.870 1.130; H -1.521 0.446 2.188; C 1.282 1.557 -0.231; H 0.705 2.481 -0.263; H 1.935 1.576 0.641; H 1.870 1.441 -1.138; C 0.982 -0.996 -1.569; H 2.015 -1.227 -1.297; H 1.012 -0.359 -2.456; H 0.475 -1.927 -1.840; C -3.132 -0.740 -0.288; C -1.907 -1.409 0.115; C -0.981 -2.105 0.490; C -0.013 -3.083 0.955; H -3.974 -1.430 -0.205; H -3.319 0.124 0.351; H -3.066 -0.396 -1.321; H -0.507 -4.041 1.125; H 0.775 -3.218 0.213; H 0.448 -2.759 1.890"}}, {"species": "AuMe3", "name": "trimethylgold", "formula": "C3H9Au", "spin": "singlet", "spins_tried": ["singlet", "triplet"], "starts_relaxed": {"by the learned potential": 22, "by DFT, until clearly higher": 2}, "in_PBE0-D3(BJ)": {"bonds_to_the_centre": [{"ligand": "Me", "count": 2, "distances_Å": {"Au–C": 2.084}, "bond_order": 0.49, "relaxed_force_constant_N_per_m": 219, "ligand's_intrinsic_charge_e": -0.46}, {"ligand": "Me", "count": 1, "distances_Å": {"Au–C": 2.013}, "bond_order": 0.89, "relaxed_force_constant_N_per_m": 255, "ligand's_intrinsic_charge_e": 0.02}], "angles_degrees": {"C–Au–C": [90, 94, 176]}, "centre's_charge_e": {"intrinsic": 0.9, "Bader": 0.42}, "dipole_moment_D": 0.74, "highest_filled_level_eV": -6.49, "orbital_gap_eV": 3.96, "zero_point_energy_kJ_per_mol": 282.2, "entropy_at_298_K_J_per_mol_K": 374, "strongest_harmonic_infrared_bands_[cm⁻¹,km/mol]": [[505, 136], [3008, 46], [3087, 36], [3092, 36], [3118, 40]], "atoms_Å": "Au 0.000 0.000 0.000; C -0.907 1.196 1.446; H -0.396 1.160 2.411; H -0.978 2.241 1.136; H -1.928 0.822 1.597; C 1.737 0.982 0.265; H 1.510 2.037 0.142; H 2.047 0.755 1.282; H 2.440 0.614 -0.476; C 0.785 -1.257 -1.460; H 1.640 -1.835 -1.098; H 1.098 -0.709 -2.353; H 0.007 -1.970 -1.762"}}, {"species": "butyne", "name": "2-butyne", "formula": "C4H6", "smiles": "CC#CC", "spin": "singlet"}], "run_times": ["search over shapes, conformers and spins, with the learned potential OrbMol-v2, 3 runs (10 to 23 atoms): 20 to 157 s each on 4 vCPUs (AMD EPYC, Intel Xeon).", "PBE0-D3(BJ) relaxations and vibrations, in the DFT code, 2 runs (13 to 23 atoms): 143 to 516 s each on 8 vCPUs (AMD EPYC).", "single points in four functionals, with PBE0's charges and bond orders, in the DFT code, 2 runs (13 to 23 atoms): 111 to 256 s each on 8 vCPUs (AMD EPYC).", "PBE0-D3(BJ) relaxations and vibrations, in the DFT code (10 atoms): 13 s on 4 vCPUs (AMD EPYC).", "single points in four functionals, with PBE0's charges and bond orders, in the DFT code (10 atoms): 22 s on 4 vCPUs (AMD EPYC).", "PBE0 single points without and with spin–orbit coupling, in the DFT code (23 atoms): 26 s on 8 vCPUs (AMD EPYC).", "CCSD(T) in a triple-zeta basis, and MP2 in a quadruple-zeta one, in the DFT code (23 atoms): 31 s on one H200.", "PBE0 single points without and with spin–orbit coupling, in the DFT code, 2 runs (10 to 13 atoms): 4 to 10 s each on 4 vCPUs (AMD EPYC).", "CCSD(T) in a triple-zeta basis, and MP2 in a quadruple-zeta one, in the DFT code (13 atoms): 94 s on 16 vCPUs (AMD EPYC).", "CCSD(T) in a triple-zeta basis, and MP2 in a quadruple-zeta one, in the DFT code (10 atoms): 13 s on 8 vCPUs (AMD EPYC).", "PBE0-D3(BJ) single points of the two unrelaxed fragments, in the DFT code (13 atoms): 12 s on 8 vCPUs (AMD EPYC)."]}